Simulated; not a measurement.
{"formula": "MnCl2", "space_group": "R-3m", "property": "refractive index and optical absorption", "method": {"name": "r²SCAN+U+rVV10 by independent particles, moved to HSE06's gap, without excitons, local fields, phonons or spin–orbit coupling", "program": "dft", "known_error": "We have no test on magnets, and in our tests on 54 other crystals with direct gaps over 1.2 eV, it missed the refractive index measured below the gap by 3% on average."}, "notes": ["In a magnet one shift for all transitions is crude, and those within an ion's own shell, which colour many such crystals, are missing. Local fields would lower the index and the absorption most for light polarised perpendicular to its layers. In our tests on four layered semiconductors, that index less the one within the layers was 0.2 to 0.6 too high, so a large birefringence may be half the real one, and a small one many times too small or of the wrong sign.", "The onsets share the error of HSE06's gap. We have no test on such salts of divalent manganese, and in our tests on ten ionic halides without moments, to which it gave 4 to 6 eV, HSE06 was 1.1 to 2.6 eV narrower than the measured band gap.", "The remaining notes are on the crystal's structure and ground state.", "In our tests on five chlorides and bromides, the gap in r²SCAN with a U was up to 1.5 eV too narrow.", "r²SCAN+U+rVV10 can choose the wrong magnetic order, or give one to a crystal that really has none."], "values": {"refractive_index_at_long_wavelengths": 1.82, "electronic_permittivity": 3.3, "refractive_index_at_589_nm": 1.85, "refractive_index_at_589_nm_by_polarisation": {"across c": 1.86, "along c": 1.81}, "birefringence_at_long_wavelengths": 0.046, "birefringence_at_589_nm": 0.05, "abbe_number": 41, "onset_of_direct_absorption_at_1_per_μm_eV": 5.79, "onset_above_band_gap_eV": 1.12, "onset_of_direct_absorption_at_10_per_μm_eV": 6.5, "direct_absorption_at_589_nm_per_μm": 0, "efficiency_of_an_ideal_solar_cell_0.5_μm_thick_by_direct_absorption_percent": 0.0}, "measured": ["Measured: refractive index 1.622 (scacchite, at 589 nm, along c).", "Measured: refractive index 1.708 (powder, at 589 nm, in the basal plane, grain immersion in white light).", "Measured: refractive index 1.622 (powder, at 589 nm, along c, grain immersion in white light).", "Measured: refractive index 1.708 (scacchite, at 589 nm, in the basal plane)."], "structure": {"cell": {"a": 3.692, "c": 17.423}, "sites": [["Mn", "3a", 0, 0, 0], ["Cl", "6c", 0, 0, 0.2536]], "relaxed_in": "r²SCAN+U+rVV10 (U = 1.7 eV on Mn)", "starting_structure": "a calculated one from the Materials Project"}, "ground_state": {"method": "r²SCAN+U+rVV10", "program": "dft", "energy_above_hull_meV_per_atom": 0, "magnetic_order": "antiferromagnetic"}, "notes_on_the_results": {"notes": ["Every transition is moved up by 0.76 eV, which makes the least direct gap 4.78 eV, as in HSE06. The band gap in HSE06 is 4.67 eV, and without phonons nothing is absorbed between the two.", "The transition across r²SCAN+U+rVV10's least direct gap is forbidden or nearly so: its Kane energy 2|p|²/m is under 0.01 eV. The first transition at that point whose mean Kane energy is 1 eV or more lies 2.20 eV higher.", "Direct absorption that is under 1 per μm, but can still matter in a thick piece, begins at the least direct gap of 4.78 eV.", "Some polarisation reaches 1 per μm at 5.40 eV, and at 5.85 eV all of them do, a spread of 0.46 eV. By axis, it is first reached at 5.85 eV across c and 5.40 eV along c. In between, the strongest absorption falls back to 1.2 per μm, at 5.64 eV.", "Up to 12 eV, the mean ε₂, smoothed, has peaks of 4.9 at 8.8 eV and 5.7 at 10.8 eV."]}, "run_times": {"this_property": ["HSE06 single point with band energies (6 atoms, 49 k-points, bands at 3 k-points, spin-polarised): 12 s on 16 vCPUs (AMD EPYC).", "r²SCAN+U+rVV10 single point with independent-particle optics, 2 runs (6 atoms, 392 k-points, spin-polarised): 29 s (1 k-point for the optics, 24 empty bands) and 3.0 min (37 empty bands) on 4 vCPUs (AMD EPYC).", "Together these used 17 vCPU-minutes."]}}